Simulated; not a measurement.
{"formula": "CuMg2GaSe4", "space_group": "I-42m", "property": "infrared spectrum", "method": {"name": "r²SCAN, from the harmonic vibrations at Γ and the Born charges", "program": "dft", "known_error": "In our tests of r²SCAN on 200 measured infrared and Raman lines of 41 crystals, half of the frequencies were within 1.6% and nine in ten within 7%, soft ones worst, but no intensity was compared with a measurement."}, "notes": ["By symmetry, the optical modes are 2A1 + 2B1, seen in Raman spectra alone; 4B2 + 6E, seen in both Raman and infrared spectra; and A2, seen in neither.", "Only a few kinds of bond are examined in naming a mode's motion, so it may also stretch others.", "The lines are at their harmonic, transverse frequencies. Stability away from Γ wasn't calculated. Intensities are areas, averaged over directions and for a mole of the formula as it's written. A relative one has the largest as 100, and is null where symmetry forbids the line. Brackets give the direction of the field that is absorbed. Only the main shares of the kinetic energy are given.", "The remaining notes are on the crystal's structure and ground state.", "r²SCAN puts Cu's and Ag's filled d levels too high, so such a compound's gap is typically 0.6 to 1.1 eV too narrow, and can close."], "structure": {"cell": {"a": 5.779, "c": 11.509}, "sites": [["Cu", "2a", 0, 0, 0], ["Mg", "4d", 0, 0.5, 0.25], ["Ga", "2b", 0, 0, 0.5], ["Se", "8i", 0.2481, 0.2481, 0.3837]], "relaxed_in": "r²SCAN", "starting_structure": "a calculated one, made by putting other elements into a structure from the Materials Project or the Crystallography Open Database and relaxing it with the learned potential PET-OMat"}, "values": {"infrared_active_lines": 10, "strongest_line_cm-1": 282, "its_intensity_km_per_mol": 655, "total_intensity_km_per_mol": 1772, "highest_polar_longitudinal_frequency_cm-1": 342, "lines": [{"frequency_cm-1": 68, "symmetry": "E (⊥ c)", "relative_intensity": 0, "raman_active": true, "kinetic_energy": "Se 51%, Cu 34%"}, {"frequency_cm-1": 76, "symmetry": "B2 (∥ c)", "relative_intensity": 0, "raman_active": true, "kinetic_energy": "Cu 54%, Se 24%, Ga 22%"}, {"frequency_cm-1": 103, "symmetry": "B1", "relative_intensity": null, "raman_active": true, "kinetic_energy": "Se 70%, Mg 30%"}, {"frequency_cm-1": 105, "symmetry": "E (⊥ c)", "relative_intensity": 0, "raman_active": true, "kinetic_energy": "Se 56%, Ga 26%"}, {"frequency_cm-1": 157, "symmetry": "E (⊥ c)", "relative_intensity": 7, "raman_active": true, "kinetic_energy": "Se 49%, Cu 46%", "motion": "stretches Cu–Se"}, {"frequency_cm-1": 160, "symmetry": "B2 (∥ c)", "relative_intensity": 6, "raman_active": true, "kinetic_energy": "Se 57%, Cu 33%", "motion": "stretches Cu–Se"}, {"frequency_cm-1": 166, "symmetry": "A2", "relative_intensity": null, "raman_active": false, "kinetic_energy": "Se 100%"}, {"frequency_cm-1": 167, "symmetry": "A1", "relative_intensity": null, "raman_active": true, "kinetic_energy": "Se 100%"}, {"frequency_cm-1": 193, "symmetry": "A1", "relative_intensity": null, "raman_active": true, "kinetic_energy": "Se 100%"}, {"frequency_cm-1": 232, "symmetry": "B2 (∥ c)", "relative_intensity": 25, "raman_active": true, "kinetic_energy": "Ga 53%, Se 47%", "motion": "stretches Ga–Se"}, {"frequency_cm-1": 232, "symmetry": "E (⊥ c)", "relative_intensity": 54, "raman_active": true, "kinetic_energy": "Ga 57%, Se 43%", "motion": "stretches Ga–Se"}, {"frequency_cm-1": 282, "symmetry": "E (⊥ c)", "relative_intensity": 100, "raman_active": true, "kinetic_energy": "Mg 74%, Se 25%"}, {"frequency_cm-1": 288, "symmetry": "E (⊥ c)", "relative_intensity": 6, "raman_active": true, "kinetic_energy": "Mg 87%"}, {"frequency_cm-1": 289, "symmetry": "B1", "relative_intensity": null, "raman_active": true, "kinetic_energy": "Mg 70%, Se 30%"}, {"frequency_cm-1": 304, "symmetry": "B2 (∥ c)", "relative_intensity": 71, "raman_active": true, "kinetic_energy": "Mg 89%"}]}, "ground_state": {"method": "r²SCAN", "program": "dft", "energy_above_hull_meV_per_atom": 30, "magnetic_order": "none"}, "notes_on_the_results": {"notes": ["The Born charges, as means over directions and each element's atoms, are 0.90 for Cu, 1.94 for Mg, 2.59 for Ga and −1.84 for Se. A line's dipole needn't follow from the mean Born charges, since their principal values run from −2.37 to −1.49 for Se."]}, "run_times": {"this_property": ["r²SCAN DFPT Γ-point phonons, permittivity and Born charges with their ground state (8 atoms, 147 k-points, further k-points of its own for the field's response): 2.2 min on 4 vCPUs (Intel Xeon 6975P-C)."]}}